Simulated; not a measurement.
{"title": "Na dissolved in TaC", "series": ["Guests in TaC, between the sites", "Guests in TaC, on the Ta site", "Na in conducting carbides, between the sites", "Na in conducting carbides, on a metal's site"], "method": "Plane-wave PAW DFT in our DFT code, in a neutral periodic cell of the ideal crystal, of fixed size, at 0 K, with no zero-point energy or spin–orbit coupling. The learned potential PET-OMat-S 1.0 proposed starting structures, and gives none of the values. r²SCAN relaxed them with quicker settings: a 2×2×2 k-mesh, a smearing of 0.2 eV, coarser grids, larger cores for a host's late metals, and plane waves that fade out around 390 eV. r²SCAN's energies are single points at those structures, on a 5×5×5 mesh (interpolated from a coarser one) with that cutoff at 390 eV and a search for lower electronic and magnetic states, and are extrapolated from a smearing of 0.1 eV to none. PBEsol, RPBE and optB86b-vdW gave single points on the coarse mesh, with spin only where r²SCAN has moments and with those structures stretched to each one's own lattice, and take r²SCAN's correction for the mesh. Tantalum has 13 valence electrons.", "definitions": "A solution energy is that of putting one guest atom in the crystal, and is positive where that costs energy. The guest comes from body-centred cubic Na. A removed host atom goes to a reservoir at either of two limits. Each is where the host meets that pure element (body-centred cubic Ta; diamond) or, if that comes first, where the other element's vacancies cost nothing. Each method has its own limits, which are named as in r²SCAN. These are outer bounds, which ignore antisites, the host's other compounds and any that the guest would form. A relaxation volume is by how much the defect would swell a free crystal, from the cell's pressure. The strain energy is roughly what that swelling would take off the solution energy, and hasn't been taken off. A route's highest saddle includes the making of any vacancy, and so is its activation energy in equilibrium, along its easiest direction. Routes and sites that aren't listed aren't compared, and may be lower.", "known_errors": "These solution energies haven't been checked against measurements. Interstitials' barriers in compounds haven't been checked against measurements. In compounds, activation energies were on average 51% off the measured ones, and 9 of 10 were too high. That misses our mark for the values. In tests, a final mesh 1.6 times as dense moved 9 solution energies by 0.03 eV on average (0.9% of their size, and 0.06 eV at most). Cells of twice the size moved 15 solution energies by 0.05 eV on average (1.4% of their size, and 0.19 eV at most). VASP in our DFT code's place moved 9 solution energies by 0.01 eV on average (0.3% of their size, and 0.03 eV at most).", "host": {"name": "TaC", "structure": "rock salt", "space_group": "Fm-3m (225)", "r²SCAN lattice constants, Å": [4.462, 4.462, 4.462], "r²SCAN bulk modulus, GPa": 336, "supercell": "128 sites, at least 12.62 Å from their images", "formation energy, eV per atom": {"r²SCAN": -0.74, "PBEsol": -0.68, "RPBE": -0.65, "optB86b-vdW": -0.7}, "r²SCAN mean Bader charges, e": {"Ta": 2.01, "C": -2.01}, "r²SCAN chemical potentials, in eV from the pure elements'": {"Ta-rich (where C vacancies cost nothing)": {"Ta": -0.85, "C": -0.63}, "C-rich": {"Ta": -1.48, "C": 0.0}}}, "sites": {"on the Ta site": {"solution energy, eV": {"against pure Ta": {"r²SCAN": 2.8, "PBEsol": 3.47, "RPBE": 3.13, "optB86b-vdW": 3.13}, "Ta-rich (where C vacancies cost nothing)": {"r²SCAN": 1.95, "PBEsol": 2.53, "RPBE": 2.25, "optB86b-vdW": 2.33}, "C-rich": {"r²SCAN": 1.32, "PBEsol": 2.1, "RPBE": 1.83, "optB86b-vdW": 1.73}}, "agreement": "r²SCAN, PBEsol, RPBE and optB86b-vdW put its value against pure Ta from 2.80 to 3.47 eV, a spread of 24% of r²SCAN's value.", "in r²SCAN": {"guest's nearest atoms' distances, Å": {"C": [2.31, 2.31, 2.31, 2.31, 2.31, 2.31]}, "guest's Bader charge, e": 0.8, "guest's Bader volume, Å³": 5.9, "guest's moment, μB": 0.0, "relaxation volume, Å³": 1.5, "those distances in the perfect crystal, Å": {"C": [2.23, 2.23, 2.23, 2.23, 2.23, 2.23]}, "guest's distance from the site, Å": 0.0, "largest move of a host atom, Å": 0.08, "strain energy of the fixed cell, eV": 0.0, "atoms around the guest (x y z from it, Å)": "C 0.00 0.00 -2.31; C 0.00 -2.31 0.00; C 0.00 0.00 2.31; C 0.00 2.31 0.00; C 2.31 0.00 0.00; C -2.31 0.00 0.00; Ta 0.00 -2.21 -2.21; Ta 0.00 2.21 2.21; Ta 2.21 0.00 2.21; Ta -2.21 0.00 -2.21; Ta 0.00 2.21 -2.21; Ta 2.21 2.21 0.00; Ta -2.21 -2.21 0.00; Ta 2.21 0.00 -2.21; Ta -2.21 2.21 0.00; Ta 2.21 -2.21 0.00; Ta -2.21 0.00 2.21; Ta 0.00 -2.21 2.21"}}, "added, as an interstitial": {"solution energy, eV": {"r²SCAN": 10.95, "PBEsol": 11.31, "RPBE": 11.22, "optB86b-vdW": 10.99}, "agreement": "r²SCAN, PBEsol, RPBE and optB86b-vdW put it from 10.95 to 11.31 eV, a spread of 3% of r²SCAN's value.", "in r²SCAN": {"form": "The guest lies off the sites, 1.92 Å from the nearest.", "guest's nearest atoms' distances, Å": {"C": [2.06, 2.07, 2.07, 2.07], "Ta": [2.3, 2.3, 2.3, 2.3]}, "guest's Bader charge, e": 0.68, "guest's Bader volume, Å³": 4.8, "guest's moment, μB": 0.0, "relaxation volume, Å³": 17.9, "atoms around the guest (x y z from it, Å)": "C -1.19 -1.19 -1.19; C -1.19 1.20 1.20; C 1.20 1.20 -1.19; C 1.20 -1.19 1.20; Ta -1.32 1.33 -1.32; Ta 1.34 -1.32 -1.32; Ta -1.32 -1.32 1.34; Ta 1.33 1.33 1.33", "strain energy of the fixed cell, eV": 0.24}}}, "compared": {"Ta-rich (where C vacancies cost nothing)": {"lowest of these sites": {"r²SCAN": "Ta site", "PBEsol": "Ta site", "RPBE": "Ta site", "optB86b-vdW": "Ta site"}, "each route's highest saddle over the guest on its lowest site, eV": {"as an interstitial": {"r²SCAN": 9.93, "PBEsol": 9.71, "RPBE": 9.81, "optB86b-vdW": 9.6}, "by Ta vacancies": {"r²SCAN": 8.07, "PBEsol": 8.92, "RPBE": 7.8, "optB86b-vdW": 8.58}}, "lowest of these routes": {"r²SCAN": "by Ta vacancies", "PBEsol": "by Ta vacancies", "RPBE": "by Ta vacancies", "optB86b-vdW": "by Ta vacancies"}}, "C-rich": {"lowest of these sites": {"r²SCAN": "Ta site", "PBEsol": "Ta site", "RPBE": "Ta site", "optB86b-vdW": "Ta site"}, "each route's highest saddle over the guest on its lowest site, eV": {"as an interstitial": {"r²SCAN": 10.56, "PBEsol": 10.14, "RPBE": 10.23, "optB86b-vdW": 10.19}, "by Ta vacancies": {"r²SCAN": 7.44, "PBEsol": 8.49, "RPBE": 7.39, "optB86b-vdW": 7.99}}, "lowest of these routes": {"r²SCAN": "by Ta vacancies", "PBEsol": "by Ta vacancies", "RPBE": "by Ta vacancies", "optB86b-vdW": "by Ta vacancies"}}}, "run_times": ["r²SCAN relaxation of the perfect supercell, in our DFT code (128 atoms): 65 s on 16 vCPUs (AMD EPYC).", "r²SCAN single points at the full cutoff, on the fine mesh with a search for lower electronic states, and on the coarse mesh, in our DFT code, 4 runs (128 to 129 atoms): 463 to 719 s each on 16 vCPUs (AMD EPYC).", "single points in PBEsol, RPBE, optB86b-vdW, in our DFT code, 3 runs (128 to 129 atoms): 100 to 333 s each on 8 vCPUs (AMD EPYC).", "relaxations of a reference crystal or molecule in each functional, in our DFT code, 8 runs (1 to 8 atoms): 4 to 18 s each on 8 vCPUs (AMD EPYC).", "a search for single sites' forms with the learned potential PET-OMat-S 1.0, which only proposes structures (128 atoms): 78 s on 4 vCPUs (AMD EPYC).", "r²SCAN relaxations of one site, in our DFT code (128 atoms): 259 s on 8 vCPUs (Intel Xeon).", "a search for forms and paths with the learned potential PET-OMat-S 1.0, which only proposes structures (129 atoms): 1,344 s on 8 vCPUs (AMD EPYC).", "a stretch of the search for the lowest path, which is many r²SCAN relaxations and elastic bands, in our DFT code, 2 runs (129 atoms): 1,502 to 2,759 s each on 16 vCPUs (AMD EPYC, Intel Xeon)."]}